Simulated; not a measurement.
{"material": "Be(0001) on B-ended ZrB₂(0001) (aluminium diboride structure)", "family": "metal films on borides", "design": {"metal": "Be(0001)", "substrate": "ZrB2(0001):B"}, "interface": "Be(0001) on B-ended ZrB₂(0001) (aluminium diboride structure)", "metal_structure": "hcp", "model": "A clean film on a clean face, at 0 K. It is strained to a common cell with at least six of its atoms to a layer, and never to a smaller one or a multiple of that, even where the two lattices match, so it usually meets the face at many different sites. The work of adhesion is the work to part them, or twice the metal's surface energy if that is less. The contact angle follows from it by the Young–Dupré equation.", "method": "r²SCAN+rVV10 with PAW at 450 eV, in the DFT code. The learned potential PET-MAD searched for the face's reconstruction and the film's placing, and DFT relaxed the lowest that it found, with the ceramic's lower half held and the film's outer layers rigid. There is no dipole correction. Each material's crystal and surface energy, and an insulator's band edges, were calculated once beforehand, and aren't among this design's timed runs.", "check_against_measurements": {"summary": "The work of adhesion was compared with published wetting, mostly read at second hand (Samsonov 1973, Passerone 2006 and 2007, and others). Nearly all is of liquid drops, whose works were divided by 0.78, the median ratio of the liquids' measured tensions to the calculated surface energies. On 18 pairs, changes were 1.21 J/m² off, against 1.36 for predicting none. All 18 were calculated to wet fully, though 13 were measured at over 90°, perhaps on oxidised faces. Each value is then twice the metal's surface energy, whatever the substrate. With one disputed pair, Cu on TiB₂, the method is no better than predicting no change. The height is unchecked. Those pairs are all on TiB₂, ZrB₂ and HfB₂, so the other borides are unchecked, as are films of Sb, Bi and compounds.", "properties": {"work of adhesion": {"bar": "missed, with an error in a change of 1.21 J/m² where at most 0.45 was allowed, and 55% of signs right where 80% were needed", "least_change_taken_as_resolved": "1.3 J/m²"}}}, "known_limit": "The work to part is the strained film's, while the metal's surface energy is the unstrained one. The contact angle, the cap on the work of adhesion and any interface energy therefore mix the two, and may be biased where the strain changes the film's area by over 5%, as it does in this cell. The size of that bias wasn't calculated.", "work_of_adhesion_J_per_m2": 3.99, "work_to_part_J_per_m2": 4.0, "work_to_part_before_sides_relax_J_per_m2": 4.47, "work_to_part_by_PET_MAD_J_per_m2": 3.15, "given_back_as_sides_relax_J_per_m2": {"film": 0.12, "ceramic": 0.35}, "contact_angle_degrees": 0, "metal_surface_energy_J_per_m2": 1.99, "ceramic_surface_energy_mean_of_both_faces_J_per_m2": 4.35, "first_layer_above_highest_ceramic_atom_angstrom": 1.63, "first_layer_to_nearest_ceramic_atom": {"Be–B": {"least_angstrom": 1.93, "mean_angstrom": 2.0, "film_atoms": 13, "film_atoms_near_the_least": 13, "near_means_within_angstrom": 0.35}, "Be–Zr": {"least_angstrom": 3.2, "mean_angstrom": 3.75, "film_atoms": 13, "film_atoms_near_the_least": 1, "near_means_within_angstrom": 0.35}}, "in_the_top_angstrom_of_a_cell_of_the_bare_face": "2 B", "area_angstrom2": 60.7, "film_principal_strains": [0.0273, 0.0273], "angle_as_laid_between_film_shortest_in_plane_bond_and_face_shortest_repeat_degrees": 5.2, "k_mesh": [4, 4, 1], "structure_relaxed_by_PET_MAD": {"cell_angstrom": [[-7.91, 2.74, 0.0], [-6.328, -5.48, 0.0], [0.0, 0.0, 26.904]], "elements": ["B", "B", "B", "B", "B", "B", "B", "B", "B", "B", "B", "B", "B", "B", "Zr", "Zr", "Zr", "Zr", "Zr", "Zr", "Zr", "B", "B", "B", "B", "B", "B", "B", "B", "B", "B", "B", "B", "B", "B", "Zr", "Zr", "Zr", "Zr", "Zr", "Zr", "Zr", "B", "B", "B", "B", "B", "B", "B", "B", "B", "B", "B", "B", "B", "B", "Zr", "Zr", "Zr", "Zr", "Zr", "Zr", "Zr", "Be", "Be", "Be", "Be", "Be", "Be", "Be", "Be", "Be", "Be", "Be", "Be", "Be", "Be", "Be", "Be", "Be", "Be", "Be", "Be", "Be", "Be", "Be", "Be", "Be", "Be", "Be", "Be", "Be", "Be", "Be", "Be", "Be", "Be", "Be", "Be", "Be", "Be", "Be", "Be", "Be", "Be", "Be", "Be", "Be", "Be", "Be", "Be", "Be", "Be", "Be", "Be"], "positions_angstrom": [[-4.753, 0.891, 14.477], [-9.515, -1.827, 14.272], [-7.912, -4.565, 14.194], [-6.322, -1.791, 14.378], [-12.621, -1.818, 14.222], [-3.148, -1.815, 14.354], [-7.906, 0.865, 14.29], [-9.475, -3.63, 14.321], [-7.944, -0.944, 14.28], [-6.327, -3.679, 14.444], [-4.737, -0.919, 14.173], [-11.061, -0.896, 14.312], [-1.547, -0.924, 14.366], [-6.345, 1.844, 14.31], [-11.076, -2.734, 12.496], [-9.487, -0.004, 12.49], [-7.914, -2.743, 12.493], [-6.327, -0.003, 12.507], [-4.739, -2.73, 12.503], [-3.155, 0.003, 12.511], [-7.901, 2.737, 12.508], [-4.744, 0.911, 10.744], [-9.49, -1.828, 10.729], [-7.908, -4.567, 10.727], [-6.323, -1.823, 10.738], [-12.654, -1.827, 10.729], [-3.165, -1.823, 10.737], [-7.905, 0.914, 10.732], [-9.488, -3.656, 10.736], [-7.907, -0.914, 10.731], [-6.326, -3.657, 10.742], [-4.744, -0.913, 10.726], [-11.075, -0.915, 10.734], [-1.579, -0.91, 10.739], [-6.328, 1.828, 10.735], [-11.074, -2.74, 8.962], [-9.492, 0.0, 8.962], [-7.91, -2.74, 8.962], [-6.328, 0.0, 8.962], [-4.746, -2.74, 8.962], [-3.164, 0.0, 8.962], [0.0, 0.0, 8.962], [-4.746, 0.914, 7.189], [-9.492, -1.826, 7.189], [-7.91, -4.566, 7.189], [-6.328, -1.826, 7.189], [-12.655, -1.826, 7.189], [-3.164, -1.826, 7.189], [-7.91, 0.914, 7.189], [-9.493, -3.654, 7.189], [-7.911, -0.914, 7.189], [-6.329, -3.654, 7.189], [-4.747, -0.914, 7.189], [-11.074, -0.914, 7.189], [-1.583, -0.914, 7.189], [-6.329, 1.826, 7.189], [-11.074, -2.74, 5.5], [-9.492, -0.0, 5.5], [-7.91, -2.74, 5.5], [-6.328, -0.0, 5.5], [-4.746, -2.74, 5.5], [-3.164, 0.0, 5.5], [-0.0, 0.0, 5.5], [-10.859, -2.091, 15.943], [-13.202, -1.929, 16.073], [-14.472, -3.831, 16.079], [-15.787, -5.694, 15.587], [-15.435, -1.748, 16.087], [-16.781, -3.645, 16.104], [-18.116, -5.517, 16.029], [-17.806, -1.541, 16.134], [-19.133, -3.404, 16.085], [-20.482, -5.356, 16.162], [-20.077, -1.324, 16.156], [-21.429, -3.255, 16.035], [-16.498, 0.334, 15.969], [-17.021, -6.288, 17.826], [-12.998, -0.6, 17.813], [-14.366, -2.529, 17.794], [-15.702, -4.463, 17.819], [-15.405, -0.393, 17.806], [-16.7, -2.312, 17.824], [-18.014, -4.209, 17.834], [-17.696, -0.158, 17.827], [-19.005, -2.104, 17.87], [-20.345, -3.976, 17.842], [-12.032, -2.696, 17.817], [-13.411, -4.664, 17.834], [-22.683, -3.79, 17.818], [-10.848, -2.166, 19.619], [-13.16, -1.956, 19.619], [-14.499, -3.853, 19.619], [-15.837, -5.75, 19.619], [-15.472, -1.745, 19.619], [-16.811, -3.642, 19.619], [-18.15, -5.539, 19.619], [-17.784, -1.534, 19.619], [-19.123, -3.431, 19.619], [-20.462, -5.328, 19.619], [-20.096, -1.323, 19.619], [-21.435, -3.22, 19.619], [-16.446, 0.363, 19.619], [-17.054, -6.312, 21.404], [-13.039, -0.621, 21.404], [-14.377, -2.518, 21.404], [-15.716, -4.415, 21.404], [-15.351, -0.41, 21.404], [-16.689, -2.307, 21.404], [-18.028, -4.204, 21.404], [-17.663, -0.199, 21.404], [-19.001, -2.096, 21.404], [-20.34, -3.993, 21.404], [-12.065, -2.728, 21.404], [-13.404, -4.626, 21.404], [-22.652, -3.782, 21.404]]}, "structure_relaxed_by_DFT": {"cell_angstrom": [[-7.91, 2.74, 0.0], [-6.328, -5.48, 0.0], [0.0, 0.0, 26.904]], "elements": ["B", "B", "B", "B", "B", "B", "B", "B", "B", "B", "B", "B", "B", "B", "Zr", "Zr", "Zr", "Zr", "Zr", "Zr", "Zr", "B", "B", "B", "B", "B", "B", "B", "B", "B", "B", "B", "B", "B", "B", "Zr", "Zr", "Zr", "Zr", "Zr", "Zr", "Zr", "B", "B", "B", "B", "B", "B", "B", "B", "B", "B", "B", "B", "B", "B", "Zr", "Zr", "Zr", "Zr", "Zr", "Zr", "Zr", "Be", "Be", "Be", "Be", "Be", "Be", "Be", "Be", "Be", "Be", "Be", "Be", "Be", "Be", "Be", "Be", "Be", "Be", "Be", "Be", "Be", "Be", "Be", "Be", "Be", "Be", "Be", "Be", "Be", "Be", "Be", "Be", "Be", "Be", "Be", "Be", "Be", "Be", "Be", "Be", "Be", "Be", "Be", "Be", "Be", "Be", "Be", "Be", "Be", "Be", "Be", "Be"], "positions_angstrom": [[-4.749, 0.895, 14.427], [-9.513, -1.837, 14.278], [-7.917, -4.566, 14.184], [-6.315, -1.792, 14.352], [-12.645, -1.824, 14.212], [-3.172, -1.804, 14.357], [-7.903, 0.881, 14.283], [-9.483, -3.648, 14.291], [-7.933, -0.937, 14.288], [-6.325, -3.675, 14.393], [-4.749, -0.906, 14.148], [-11.076, -0.902, 14.335], [-1.559, -0.913, 14.346], [-6.343, 1.844, 14.279], [-11.076, -2.735, 12.499], [-9.493, -0.008, 12.514], [-7.919, -2.742, 12.493], [-6.332, -0.002, 12.486], [-4.745, -2.734, 12.495], [-3.162, -0.003, 12.486], [-7.908, 2.737, 12.48], [-4.746, 0.91, 10.743], [-9.492, -1.827, 10.727], [-7.912, -4.566, 10.723], [-6.326, -1.823, 10.736], [-12.654, -1.83, 10.726], [-3.168, -1.828, 10.735], [-7.913, 0.912, 10.73], [-9.488, -3.651, 10.731], [-7.914, -0.912, 10.731], [-6.328, -3.655, 10.741], [-4.747, -0.916, 10.717], [-11.074, -0.917, 10.734], [-1.584, -0.914, 10.736], [-6.33, 1.829, 10.729], [-11.074, -2.74, 8.962], [-9.492, 0.0, 8.962], [-7.91, -2.74, 8.962], [-6.328, 0.0, 8.962], [-4.746, -2.74, 8.962], [-3.164, 0.0, 8.962], [0.0, 0.0, 8.962], [-4.746, 0.914, 7.189], [-9.492, -1.826, 7.189], [-7.91, -4.566, 7.189], [-6.328, -1.826, 7.189], [-12.655, -1.826, 7.189], [-3.164, -1.826, 7.189], [-7.91, 0.914, 7.189], [-9.493, -3.654, 7.189], [-7.911, -0.914, 7.189], [-6.329, -3.654, 7.189], [-4.747, -0.914, 7.189], [-11.074, -0.914, 7.189], [-1.583, -0.914, 7.189], [-6.329, 1.826, 7.189], [-11.074, -2.74, 5.5], [-9.492, 0.0, 5.5], [-7.91, -2.74, 5.5], [-6.328, 0.0, 5.5], [-4.746, -2.74, 5.5], [-3.164, 0.0, 5.5], [-0.0, 0.0, 5.5], [-10.833, -2.066, 16.028], [-13.209, -1.946, 16.069], [-14.491, -3.815, 16.083], [-15.803, -5.731, 15.706], [-15.437, -1.738, 16.08], [-16.77, -3.637, 16.113], [-18.085, -5.532, 16.079], [-17.795, -1.532, 16.12], [-19.127, -3.425, 16.06], [-20.469, -5.374, 16.14], [-20.083, -1.304, 16.132], [-21.445, -3.261, 16.066], [-16.498, 0.35, 16.013], [-17.007, -6.286, 17.843], [-12.984, -0.602, 17.822], [-14.365, -2.53, 17.805], [-15.701, -4.481, 17.821], [-15.408, -0.381, 17.812], [-16.693, -2.308, 17.833], [-18.002, -4.207, 17.855], [-17.695, -0.156, 17.842], [-19.003, -2.098, 17.874], [-20.344, -3.988, 17.856], [-12.036, -2.685, 17.833], [-13.416, -4.662, 17.841], [-22.693, -3.789, 17.828], [-10.847, -2.163, 19.631], [-13.159, -1.952, 19.631], [-14.498, -3.849, 19.631], [-15.836, -5.746, 19.631], [-15.471, -1.741, 19.631], [-16.81, -3.638, 19.631], [-18.148, -5.535, 19.631], [-17.783, -1.53, 19.631], [-19.122, -3.427, 19.631], [-20.46, -5.324, 19.631], [-20.095, -1.32, 19.631], [-21.434, -3.216, 19.631], [-16.445, 0.367, 19.631], [-17.053, -6.308, 21.416], [-13.037, -0.617, 21.416], [-14.376, -2.514, 21.416], [-15.714, -4.411, 21.416], [-15.349, -0.406, 21.416], [-16.688, -2.303, 21.416], [-18.026, -4.2, 21.416], [-17.662, -0.196, 21.416], [-19.0, -2.092, 21.416], [-20.339, -3.989, 21.416], [-12.064, -2.725, 21.416], [-13.402, -4.622, 21.416], [-22.651, -3.779, 21.416]]}, "work_of_adhesion_is_capped": "The calculated work to part is larger than the metal's own work of cohesion, so the work of adhesion is the latter. The work to part is the interface's, and a margin of under about 0.1 J/m² doesn't settle which would break first.", "notes_on_the_results": {"warnings": ["The ceramic's top, from which the height is taken, is at its highest B, and 0.23 Å above the bare face's. Of the atoms in its outer 1 Å, 6 of 14 B have risen by 0.14 to 0.23 Å. The rest have kept their heights within 0.1 Å."]}, "run_times": ["search of a film's placings with PET-MAD (115 atoms): 131 s on 16 vCPUs (AMD EPYC).", "r²SCAN+rVV10 relaxation of a slab, 5 runs (52 to 115 atoms): 39 to 234 s each on 16 vCPUs (Intel Xeon)."]}